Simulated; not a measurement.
{"formula": "Ag2GaAlTe4", "space_group": "I-4", "property": "electric field gradients and quadrupole couplings", "method": {"name": "r²SCAN+rVV10", "program": "dft", "known_error": "In our tests on 74 crystals, 83 quadrupole couplings of various elements lay typically 10% from the measured ones, and within 25% four times in five, though small ones can be far off."}, "notes": ["The gradients are for atoms at rest. Vzz is the tensor's principal value of largest size. A coupling is the size of eQVzz/h, for the isotope's tabulated quadrupole moment Q (Stone, IAEA, INDC(NDS)-0833, 2021). A site's number counts its element's sites in the structure's order.", "Spin–orbit coupling is left out, which can move the gradients at and beside Te. In our tests it moved some heavy elements' by next to nothing, and Bi's in Bi₂Se₃ by over half.", "The remaining notes are on the crystal's structure and ground state.", "r²SCAN+rVV10 puts Cu's and Ag's filled d levels too high, so such a compound's gap is typically 0.6 to 1.1 eV too narrow, and can close.", "With spin–orbit coupling a gap in r²SCAN+rVV10 is usually too narrow, so it needn't be nearer the real one than the gap without."], "caution": "Some of these results are doubtful; see the notes after them.", "values": {"sites": {"Ag1": {"Vzz_1e21_V_per_m2": 2.66, "asymmetry": 0.0}, "Ag2": {"Vzz_1e21_V_per_m2": 2.63, "asymmetry": 0.0}, "Ga": {"Vzz_1e21_V_per_m2": -0.16, "asymmetry": 0.0, "isotope": "69Ga", "quadrupole_coupling_size_MHz": 0.663, "highest_NQR_line_MHz": 0.331}, "Al": {"Vzz_1e21_V_per_m2": 0.0}, "Te": {"Vzz_1e21_V_per_m2": -23.9, "asymmetry": 0.95}}}, "structure": {"cell": {"a": 6.338, "c": 12.03}, "sites": [["Ag", "2a", 0, 0, 0], ["Ag", "2c", 0, 0.5, 0.25], ["Ga", "2b", 0, 0, 0.5], ["Al", "2d", 0, 0.5, 0.75], ["Te", "8g", 0.2304, 0.25, 0.6254]], "relaxed_in": "r²SCAN+rVV10", "starting_structure": "a calculated one from the Open Quantum Materials Database"}, "ground_state": {"method": "r²SCAN+rVV10", "program": "dft", "energy_above_hull_meV_per_atom": 1, "magnetic_order": "none"}, "notes_on_the_results": {"notes": ["At Al, Vzz is under 0.005 in size, and is counted as zero.", "Where the asymmetry is near 1, Vzz's sign and axis say little."]}, "run_times": {"this_property": ["r²SCAN+rVV10 single point with electric field gradients (8 atoms, 144 k-points): 16 s on 4 vCPUs (AMD EPYC)."]}}